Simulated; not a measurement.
{"series": "The ions of Ir(Me-amd)L (L neutral), in the gas", "what_changes": "the ligand L", "about": "These values are gathered from the members' own records, and the series may have further members that aren't given here. A pair of members is compared in the methods that have both. The methods disagree on it if two put it in opposite orders, each by more than any stated margin, and it's otherwise too close to tell if one is within that margin. Signs are counted likewise. A percentage is null where the mean size is within the margin. Agreement between methods doesn't show that they're right.", "quantities": [{"quantity": "the vertical ionisation energy, in eV", "methods_and_checks": ["Single points in PySCF, in a triple-zeta basis with diffuse functions (quadruple zeta for CCSD(T)), on ωB97X-D3(BJ) structures, with a shared spin–orbit shift and, unless the value is vertical, zero-point energy. A member may never have been made. The check that follows covers only the members that are marked as within it. On 24 measured vertical ionisation energies of transition metals' compounds (d⁰ and d¹⁰ halides and oxides, metallocenes and two carbonyls), ωB97M-V is off by a mean of 0.22 eV (2.3%), which passes the limit of 5% that was set beforehand, as do its trends."], "members": [{"member": "Ir(Me-amd)(cod) (L = cod, 1,5-cyclooctadiene)", "ωB97M-V": 6.62, "PBE0-D3(BJ)": 6.54, "r²SCAN-D4": 6.47, "B2GP-PLYP-D3(BJ)": 6.86}, {"member": "Ir(Me-amd)(C2H4) (L = C2H4, ethylene)", "note": "In B2GP-PLYP-D3(BJ), Ir(Me-amd)(C2H4)⁺ at the neutral's structure slid away from the electronic state that it started in.", "ωB97M-V": 6.41, "PBE0-D3(BJ)": 6.32, "r²SCAN-D4": 6.22, "B2GP-PLYP-D3(BJ)": 6.63}, {"member": "Ir(Me-amd)(CO) (L = CO, carbonyl)", "ωB97M-V": 6.98, "PBE0-D3(BJ)": 6.93, "r²SCAN-D4": 6.84, "B2GP-PLYP-D3(BJ)": 7.28}], "agreement": {"margin": 0.05, "all methods": {"on_each_member's_sign": {"agree": 3, "disagree": 0}, "on_each_pair's_order": {"agree": 3, "disagree": 0}}, "PBE0-D3(BJ) against ωB97M-V": {"on_each_member's_sign": {"agree": 3, "disagree": 0}, "on_each_pair's_order": {"agree": 3, "disagree": 0}, "mean_difference": -0.0733, "mean_absolute_difference_as_percent_of_the_mean_size": 1.1, "mean_absolute_difference_in_changes_between_members_as_percent_of_their_mean_size": 7.0}, "r²SCAN-D4 against ωB97M-V": {"on_each_member's_sign": {"agree": 3, "disagree": 0}, "on_each_pair's_order": {"agree": 3, "disagree": 0}, "mean_difference": -0.16, "mean_absolute_difference_as_percent_of_the_mean_size": 2.4, "mean_absolute_difference_in_changes_between_members_as_percent_of_their_mean_size": 8.8}, "B2GP-PLYP-D3(BJ) against ωB97M-V": {"on_each_member's_sign": {"agree": 3, "disagree": 0}, "on_each_pair's_order": {"agree": 3, "disagree": 0}, "mean_difference": 0.253, "mean_absolute_difference_as_percent_of_the_mean_size": 3.8, "mean_absolute_difference_in_changes_between_members_as_percent_of_their_mean_size": 14.0}}}, {"quantity": "the adiabatic ionisation energy, in eV", "methods_and_checks": ["Single points in PySCF, in a triple-zeta basis with diffuse functions (quadruple zeta for CCSD(T)), on ωB97X-D3(BJ) structures, with a shared spin–orbit shift and, unless the value is vertical, zero-point energy. A member may never have been made. Each ion has the lowest form that any start reached. Other isomers weren't searched for, and may lie lower. The check that follows covers only the members that are marked as within it. On 23 measured adiabatic ionisation energies of transition metals' compounds (small oxides, carbonyls, Cp compounds and three monofluorides), ωB97M-V is off by a mean of 0.22 eV (2.9%), which passes the limit of 5% that was set beforehand, as do its trends."], "members": [{"member": "Ir(Me-amd)(cod) (L = cod, 1,5-cyclooctadiene)", "ωB97M-V": 6.38, "PBE0-D3(BJ)": 6.29, "r²SCAN-D4": 6.23, "B2GP-PLYP-D3(BJ)": 6.68}, {"member": "Ir(Me-amd)(C2H4) (L = C2H4, ethylene)", "ωB97M-V": 6.21, "PBE0-D3(BJ)": 6.12, "r²SCAN-D4": 6.04, "B2GP-PLYP-D3(BJ)": 6.24}, {"member": "Ir(Me-amd)(CO) (L = CO, carbonyl)", "ωB97M-V": 6.7, "PBE0-D3(BJ)": 6.7, "r²SCAN-D4": 6.67, "B2GP-PLYP-D3(BJ)": 6.85}], "agreement": {"margin": 0.05, "all methods": {"on_each_member's_sign": {"agree": 3, "disagree": 0}, "on_each_pair's_order": {"agree": 3, "disagree": 0}}, "PBE0-D3(BJ) against ωB97M-V": {"on_each_member's_sign": {"agree": 3, "disagree": 0}, "on_each_pair's_order": {"agree": 3, "disagree": 0}, "mean_difference": -0.06, "mean_absolute_difference_as_percent_of_the_mean_size": 0.9, "mean_absolute_difference_in_changes_between_members_as_percent_of_their_mean_size": 18.4}, "r²SCAN-D4 against ωB97M-V": {"on_each_member's_sign": {"agree": 3, "disagree": 0}, "on_each_pair's_order": {"agree": 3, "disagree": 0}, "mean_difference": -0.117, "mean_absolute_difference_as_percent_of_the_mean_size": 1.8, "mean_absolute_difference_in_changes_between_members_as_percent_of_their_mean_size": 28.6}, "B2GP-PLYP-D3(BJ) against ωB97M-V": {"on_each_member's_sign": {"agree": 3, "disagree": 0}, "on_each_pair's_order": {"agree": 3, "disagree": 0}, "mean_difference": 0.16, "mean_absolute_difference_as_percent_of_the_mean_size": 2.5, "mean_absolute_difference_in_changes_between_members_as_percent_of_their_mean_size": 55.1}}}, {"quantity": "the adiabatic electron affinity, in eV", "methods_and_checks": ["Single points in PySCF, in a triple-zeta basis with diffuse functions (quadruple zeta for CCSD(T)), on ωB97X-D3(BJ) structures, with a shared spin–orbit shift and, unless the value is vertical, zero-point energy. A member may never have been made. Each ion has the lowest form that any start reached. Other isomers weren't searched for, and may lie lower. The check that follows covers only the members that are marked as within it. On 36 measured adiabatic electron affinities of transition metals' compounds (mostly oxides and carbonyls, with only two halides), ωB97M-V is off by a mean of 0.20 eV (9.8%), which passes the limit of 12% that was set beforehand, as do its trends."], "members": [{"member": "Ir(Me-amd)(cod) (L = cod, 1,5-cyclooctadiene)", "note": "In ωB97M-V the anion lies above the neutral and a free electron, so it's at best metastable. Ir(Me-amd)(cod)⁻ holds its electron so weakly that more diffuse functions might bind it markedly more.", "ωB97M-V": -0.42, "PBE0-D3(BJ)": -0.22, "r²SCAN-D4": -0.09, "B2GP-PLYP-D3(BJ)": -0.29}, {"member": "Ir(Me-amd)(C2H4) (L = C2H4, ethylene)", "ωB97M-V": 0.97, "PBE0-D3(BJ)": 0.89, "r²SCAN-D4": 0.95, "B2GP-PLYP-D3(BJ)": 0.87}, {"member": "Ir(Me-amd)(CO) (L = CO, carbonyl)", "note": "Ir(Me-amd)(CO)⁻ has 1 stretched or broken Ir–N bond (3.08 Å). So this value isn't comparable with an intact ion's.", "ωB97M-V": 1.32, "PBE0-D3(BJ)": 1.25, "r²SCAN-D4": 1.32, "B2GP-PLYP-D3(BJ)": 1.33}], "agreement": {"margin": 0.05, "all methods": {"on_each_member's_sign": {"agree": 3, "disagree": 0}, "on_each_pair's_order": {"agree": 3, "disagree": 0}}, "PBE0-D3(BJ) against ωB97M-V": {"on_each_member's_sign": {"agree": 3, "disagree": 0}, "on_each_pair's_order": {"agree": 3, "disagree": 0}, "mean_difference": 0.0167, "mean_absolute_difference_as_percent_of_the_mean_size": 12.9, "mean_absolute_difference_in_changes_between_members_as_percent_of_their_mean_size": 16.1}, "r²SCAN-D4 against ωB97M-V": {"on_each_member's_sign": {"agree": 3, "disagree": 0}, "on_each_pair's_order": {"agree": 3, "disagree": 0}, "mean_difference": 0.103, "mean_absolute_difference_as_percent_of_the_mean_size": 12.9, "mean_absolute_difference_in_changes_between_members_as_percent_of_their_mean_size": 20.1}, "B2GP-PLYP-D3(BJ) against ωB97M-V": {"on_each_member's_sign": {"agree": 3, "disagree": 0}, "on_each_pair's_order": {"agree": 3, "disagree": 0}, "mean_difference": 0.0133, "mean_absolute_difference_as_percent_of_the_mean_size": 8.9, "mean_absolute_difference_in_changes_between_members_as_percent_of_their_mean_size": 13.2}}}, {"quantity": "the peak of the total cross section for ionisation by electrons, in Å²", "methods_and_checks": ["The binary-encounter-Bethe (BEB) model, on PySCF's Hartree–Fock orbitals with its threshold moved to DFT's ionisation energy, or on G₀W₀'s levels from ωB97X-D3(BJ). Both have core potentials beyond Ne. On 1 measured peak cross section of a transition metal's compound, BEB on Hartree–Fock's levels is off by 0.30 Å² (2.0%), but that is too few to judge."], "members": [{"member": "Ir(Me-amd)(cod) (L = cod, 1,5-cyclooctadiene)", "BEB on Hartree–Fock's levels": 40.6, "BEB on G₀W₀'s levels": 48.1}, {"member": "Ir(Me-amd)(C2H4) (L = C2H4, ethylene)", "BEB on Hartree–Fock's levels": 27.0, "BEB on G₀W₀'s levels": 31.9}, {"member": "Ir(Me-amd)(CO) (L = CO, carbonyl)", "BEB on Hartree–Fock's levels": 23.3, "BEB on G₀W₀'s levels": 27.4}], "agreement": {"BEB on G₀W₀'s levels against BEB on Hartree–Fock's levels": {"on_each_member's_sign": {"agree": 3, "disagree": 0}, "on_each_pair's_order": {"agree": 3, "disagree": 0}, "mean_difference": 5.5, "mean_absolute_difference_as_percent_of_the_mean_size": 18.2, "mean_absolute_difference_in_changes_between_members_as_percent_of_their_mean_size": 19.7}}}, {"quantity": "the mean static electronic polarisability, in Å³", "methods_and_checks": ["ωB97M-V without its VV10 term, in PySCF, with all electrons in x2c-TZVPPall and diffuse functions. The polarisability is the electronic part alone, from the dipole in small static fields. The check that follows covers only the members that are marked as within it. On 16 measured polarisabilities (of hydrides, halides, three metallocenes and OsO4), ωB97M-V is off by a mean of 0.31 Å³ (3.6%), which passes the limit of 6% that was set beforehand, as do its trends."], "members": [{"member": "Ir(Me-amd)(cod) (L = cod, 1,5-cyclooctadiene)", "ωB97M-V": 28.3}, {"member": "Ir(Me-amd)(C2H4) (L = C2H4, ethylene)", "ωB97M-V": 19.7}, {"member": "Ir(Me-amd)(CO) (L = CO, carbonyl)", "ωB97M-V": 18.4}]}]}